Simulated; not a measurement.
{"formula": "In4Cl3F", "space_group": "Pmn2_1", "property": "Bader charges", "method": {"name": "r²SCAN+rVV10, with Bader's analysis of the density", "program": "our DFT code", "known_error": "In our tests on over 100 crystals, our DFT code's and VASP's mean charges of an element differed by 0.01 e in the median, and by about 0.3 e at most, in perchlorates, where our DFT code's match a calculation with all the electrons."}, "notes": ["Sites are numbered by element in the order of the structure's list, and are given only where an element's atoms differ by 0.05 e or more.", "A Bader charge is not an oxidation state: in a salt it's usually smaller, and in an alloy it also counts how the atoms share the space.", "Our own script averages the atoms' charges, and gives any maximum of the density on a bond between two like atoms of a non-metal or metalloid to those atoms.", "The remaining notes are on the crystal's structure and ground state.", "The gap of a halide in r²SCAN+rVV10 is typically 25 to 35% too narrow, by our tests."], "caution": "The crystal's structure or ground state is in some doubt; see the notes after the results.", "values": {"mean_charges_e": {"In": 0.76, "Cl": -0.74, "F": -0.83}, "charges_of_unlike_sites_e": {"In1": 0.72, "In2": 0.81, "In3": 0.76}, "mean_basin_volumes_Å3": {"In": 27.3, "Cl": 29.8, "F": 14.2}}, "structure": {"cell": {"a": 11.525, "b": 6.174, "c": 5.98}, "sites": [["In", "2a", 0, 0.2272, 0], ["In", "2a", 0, 0.6281, 0.377], ["In", "4b", 0.1688, 0.7795, 0.9191], ["Cl", "2a", 0, 0.0482, 0.5136], ["Cl", "4b", 0.2541, 0.3471, -0.011], ["F", "2a", 0, 0.5766, 0.7542]], "relaxed_in": "r²SCAN+rVV10", "starting_structure": "a calculated one from the Alexandria database"}, "ground_state": {"method": "r²SCAN+rVV10", "program": "our DFT code", "energy_above_hull_meV_per_atom": 46, "magnetic_order": "none"}, "notes_on_the_results": {"notes": ["The remaining notes are on the crystal's structure and ground state.", "The crystal's relaxation moved far from the starting structure."]}, "run_times": {"this_property": ["Our DFT code, r²SCAN+rVV10 single point with Bader charges (16 atoms, 100 k-points): 26 s on 16 vCPUs (Intel Xeon)."]}}